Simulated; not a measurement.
{"formula": "BiGeSbO6", "space_group": "P-31c", "property": "orbital make-up of the electronic states", "method": {"name": "r²SCAN, with Löwdin's projections of the states", "program": "our DFT code", "known_error": "In our tests on 61 crystals, our DFT code and VASP agreed within 0.05 eV on a centre and 1 point on a share nine times in ten, but another choice of orbitals often changes a share by 10 to 60% of itself, and typically moves a centre by 0.1 eV, or by 0.3 for an early metal's d and 0.7 for a metal's p."}, "notes": ["Our DFT code projects the states on free atoms' orbitals, made orthogonal by Löwdin's method, and our own script averages over energy, so counts and shares are approximate.", "A shell's centre is the mean energy of the middle 80% of its filled states, over all its element's atoms, and its marks are the means around their 10% and 90% points. Its count includes its share of the bonds, so a formally empty shell has one too.", "What a shell has below the lowest energy that is counted, as in the 2s bands of N, O and F, is left out, so its count can be short.", "Energies are from the valence-band top, and states are counted down to −12 eV, or −17 for Bi 6s, Ge 4s and Sb 5s. A shell may have gaps between its marks, so its centre is a mean and needn't be a level. Weight in a distant band can pull a mark far out, and the centre too.", "The shares of the highest filled and the lowest empty state are means over any states that are degenerate with them. Those within 0.3 eV can differ, since a flatter band nearby can outweigh that state.", "The rest of the states lies in shells that aren't named, such as most elements' outer s, or in no orbital, as between the atoms.", "These states are calculated without spin–orbit coupling, which would split Bi 6p and Sb 5p.", "The remaining notes are on the crystal's structure and ground state.", "With spin–orbit coupling a gap in r²SCAN is usually too narrow, so it needn't be nearer the real one than the gap without."], "structure": {"cell": {"a": 5.139, "c": 10.026}, "sites": [["Bi", "2b", 0, 0, 0], ["Ge", "2c", "1/3", "2/3", 0.25], ["Sb", "2d", "2/3", "1/3", 0.25], ["O", "12i", 0.0121, 0.378, 0.1433]], "relaxed_in": "r²SCAN", "starting_structure": "a calculated one from the Alexandria database"}, "values": {"filled_shells": {"Bi 6s": {"electrons_per_atom": 1.9, "centre_eV": -8.41, "lower_mark_eV": -10.3, "upper_mark_eV": -0.9}, "Bi 6p": {"electrons_per_atom": 1.2, "centre_eV": -4.29, "lower_mark_eV": -6.6, "upper_mark_eV": -2.5}, "Ge 4s": {"electrons_per_atom": 0.6, "centre_eV": -8.15, "lower_mark_eV": -9.5, "upper_mark_eV": -6.4}, "Ge 4p": {"electrons_per_atom": 0.9, "centre_eV": -5.07, "lower_mark_eV": -6.1, "upper_mark_eV": -3.3}, "Sb 5s": {"electrons_per_atom": 0.7, "centre_eV": -8.59, "lower_mark_eV": -9.6, "upper_mark_eV": -6.5}, "Sb 5p": {"electrons_per_atom": 1.1, "centre_eV": -5.17, "lower_mark_eV": -6.1, "upper_mark_eV": -3.2}, "O 2p": {"electrons_per_atom": 5.0, "centre_eV": -3.19, "lower_mark_eV": -6.8, "upper_mark_eV": -1.3}}, "shares_within_0.3_eV_of_the_valence_band_top_percent": {"O 2p": 78, "Bi 6s": 18, "Bi 6p": 1, "the rest": 3}, "shares_within_0.3_eV_of_the_conduction_band_bottom_percent": {"Bi 6p": 33, "O 2p": 21, "Sb 5s": 18, "Ge 4s": 8, "the rest": 20}, "shares_of_the_highest_filled_state_percent": {"O 2p": 79, "Bi 6s": 19, "the rest": 2}, "shares_of_the_lowest_empty_state_percent": {"Bi 6p": 34, "O 2p": 18, "Sb 5s": 18, "Ge 4s": 8, "the rest": 21}}, "ground_state": {"method": "r²SCAN", "program": "our DFT code", "energy_above_hull_meV_per_atom": 3, "magnetic_order": "none"}, "notes_on_the_results": {"notes": ["The remaining notes are on the crystal's structure and ground state.", "Without spin–orbit coupling, a wide gap in r²SCAN of an oxide of Bi is typically within about 10% of the measured edge of absorption."]}, "run_times": {"this_property": ["Our DFT code, r²SCAN single point with density of states (18 atoms, 108 k-points, 1,014-point k-mesh for the density of states): 20 s on 16 vCPUs (AMD EPYC)."]}}